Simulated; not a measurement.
{"formula": "TbNiIn", "space_group": "P-62m", "property": "relaxed structure and formation energy", "method": {"name": "r²SCAN", "program": "our DFT code", "known_error": "On compounds of trivalent lanthanides with 4f in the core in our tests, it missed measured volumes by 1.5% and five formation enthalpies by 0.1 eV per atom on average. Its competing phases and elements may have used one too. Put on one zero, their energies agreed within 0.13 meV per atom in nine of ten, but about one magnetic run in fifty ended in another state."}, "notes": ["A learned potential took the relaxation's first steps, and DFT finished it. No distortion of lower symmetry was looked for, except any that an order of spins or orbitals brings, so the crystal may be unstable against one.", "The hull is built from a list of measured and predicted phases of these elements, in the same method. Most of those were relaxed by a learned potential and then loosely by DFT, which in a few left the potential's cell as it was.", "The states at the Fermi level are averaged over about 0.1 eV.", "A label such as Ni1 counts that element's sites, in the structure's order.", "Tb is calculated as trivalent, with its 4f electrons held in the core, so their moment and levels are left out. Its PAW file is pslibrary's, regenerated with an added f projector that was set by agreement with VASP.", "Holding 4f in the core leaves false steps in formation energy from one lanthanide to the next. The energy above the hull mostly cancels these steps. A frozen 4f shell overstates the lanthanides' contraction. In our r²SCAN tests against measured cells, insulators' volumes were typically 2% too large with Pr or Nd and 1 to 2% too small with Dy to Tm, against 0.5% too large with Y, La or Lu."], "caution": "Some of these results are doubtful; see the notes after them.", "structure": {"cell": {"a": 7.425, "c": 3.77}, "sites": [["Tb", "3f", 0.4119, 0, 0], ["Ni", "1a", 0, 0, 0], ["Ni", "2d", "1/3", "2/3", 0.5], ["In", "3g", 0.7472, 0, 0.5]], "relaxed_in": "r²SCAN", "before_relaxation": {"source": "a calculated one from the Materials Project", "space_group": "P-62m", "cell": {"a": 7.423, "c": 3.774}, "sites": [["Tb", "3f", 0.4126, 0, 0], ["Ni", "1a", 0, 0, 0], ["Ni", "2d", "1/3", "2/3", 0.5], ["In", "3g", 0.7471, 0, 0.5]]}}, "values": {"formation_energy_eV_per_atom": -0.561, "energy_above_hull_meV_per_atom": 5, "band_gap_eV": 0.0, "states_at_fermi_level_per_eV_per_atom": 0.93, "unenhanced_sommerfeld_coefficient_mJ_per_K2_per_mol_of_atoms": 2.19, "density_g_per_cm3": 9.2, "volume_Å3_per_atom": 20.0, "magnetic_order_without_4f_moments": "none", "dimensions_of_bonding": 3, "is_polar": false, "nearest_neighbours_Å": {"Ni–In": 2.66, "Tb–Ni": 2.93}, "neighbours": {"Tb": "5 Ni (4 at 2.93 and 1 at 3.06 Å), 6 In (2 at 3.12 and 4 at 3.27 Å) and 6 Tb (2 at 3.77 and 4 at 3.88 Å)", "Ni1": "6 In at 2.66 Å and 3 Tb at 3.06 Å", "Ni2": "3 In at 2.82 Å and 6 Tb at 2.93 Å", "In": "4 Ni (2 at 2.66 and 2 at 2.82 Å), 6 Tb (2 at 3.12 and 4 at 3.27 Å) and 2 In at 3.25 Å"}, "shortest_distances_of_other_pairs_Å": {"Ni–Ni": 3.77}, "lowest_mixture_of_other_formulas": [{"formula": "Tb3Ni2In4", "space_group": "P-6", "share_of_atoms": 0.5, "formation_energy_eV_per_atom": -0.604, "structure_is_by_analogy": true}, {"formula": "Tb2Ni2In", "space_group": "Cmmm", "share_of_atoms": 0.278, "formation_energy_eV_per_atom": -0.56, "structure_is_from": "the Materials Project"}, {"formula": "TbNi2In", "space_group": "Pmma", "share_of_atoms": 0.222, "formation_energy_eV_per_atom": -0.488, "structure_is_by_analogy": true}], "energy_above_that_mixture_meV_per_atom": 5}, "notes_on_the_results": {"notes": ["The formation energy is relative to hcp Tb (taken without spin, though weak 5d moments would lower it by about 20 meV per atom), ferromagnetic fcc Ni and tetragonal In.", "Learned potentials relaxed some other structures of this formula and put them higher, and DFT didn't calculate them, so one may still be lower. The nearest is in space group Pnma, and is estimated to lie about 10 meV per atom higher.", "The relaxed crystal is itself among the listed phases, one from the Materials Project, and the Materials Project or the COD lists a sample in its space group.", "No lower state came from starting with parallel spins."]}, "run_times": {"relaxation_and_ground_state": ["The learned potential PET-OMat, first guess at the structure, which DFT may not use (9 atoms): 10 s on 4 vCPUs (AMD EPYC).", "Our DFT code, r²SCAN single point, 5 runs (9 atoms): from 12 s (225 k-points, light settings) to 26 s (225 k-points, spin-polarised, light settings) on 4 vCPUs (AMD EPYC), summing to 1.8 min.", "Our DFT code, r²SCAN relaxation (9 atoms, 250 k-points, 6 steps): 31 s on 4 vCPUs (AMD EPYC).", "Our DFT code, r²SCAN relaxation (9 atoms, 637 k-points, 6 steps): 18 s on 16 vCPUs (AMD EPYC).", "Our DFT code, r²SCAN single point with band energies (9 atoms, 297 k-points, bands at 128 k-points): 12 s on 16 vCPUs (AMD EPYC).", "Together these used 18 vCPU-minutes."]}}